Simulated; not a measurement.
{"property": "migration barrier of a dopant or an impurity", "host": "InGaZnO4", "host_structure": "ordered crystalline", "guest": "Pt", "defect": "interstitial Pt", "charge": 2, "unpaired_electrons": 0, "choice_of_charge": "A rough first look in r²SCAN tried the charges +2, +1 and 0. This one was taken as the lowest of those over part of the gap. It needn't be the stable one at a given Fermi level.", "definition": "The highest point of the lowest path that was found on which the guest can travel without end in at least one direction, counted from the defect's lowest form (a form is a relaxed local minimum), at a fixed charge and spin. As for diffusion in equilibrium, the path needn't pass through that form, though a guest that starts there has to get out of it first. The guest may take a host atom's site while that atom stays beside it (within 3.3 Å for the lowest form, unless the path has a lower one, and about 4.6 Å on the way, or 0.3 Å more in the larger cell). It leaves out the energy to form the defect, and any trapping at others.", "method": "Plane-wave PAW DFT in our DFT code, on the host's r²SCAN lattice, with the supercell fixed and all atoms free. Forms were relaxed from many starts and joined by climbing-image elastic bands, in r²SCAN at 420 eV, in 84 sites with one mean-value k-point. The search then went on from its low forms and hops in 252 sites with one mean-value k-point. In all it took 172 relaxations and 161 bands in r²SCAN. r²SCAN's barrier is from single points on the deciding structures, at 520 eV with 2×2×2 k-points. HSE06's adds to each of those the change from r²SCAN to HSE06 in the 84-site cell, where both relaxed the forms and the bands. HSE06 had no search of its own. The barrier has no spin polarisation. Single points at 420 eV, with the searches' k-points, then tested the lowest form and the highest saddle against r²SCAN's triplet and, if that lay under 2.5 eV above, against a start with opposite spins. Warnings about magnetism can come from those. A charged cell has a uniform background, and no correction, which would nearly cancel in a barrier. There is no zero-point, thermal, spin–orbit or added dispersion term.", "known_errors": "Against measured barriers of interstitials, r²SCAN missed 13 in covalent semiconductors, mostly silicon, by 0.11 eV on average (at worst 0.75 too low); 5 of H, Li and He in TiO₂, SnO₂ and In₂O₃ by 0.42 eV on average (at worst 1.15 too low); and 10 loosely measured ones, most in nitrides, by 0.43 eV on average (at worst 1.15 too low). HSE06 did about as well. None was of a halogen or in HfO₂, ZrO₂ or Al₂O₃, and a measured barrier can include trapping or be along a harder direction. The search can miss a lower form or path. A second one, with other random starts and twice the effort, moved 3 of 97 barriers by over 0.1 eV. VASP, on the same structures, came within 0.02 eV of 18 r²SCAN barriers of closed-shell defects in hosts with a gap, on average, and 0.11 at worst.", "migration_barrier_eV": {"r2SCAN": 2.17, "HSE06": 2.43}, "r2SCAN_barrier_is_for_travel": "along [0 1 0]", "directions": {"about": "These are r²SCAN's as relaxed, and those by extent count from form A. Directions and planes are in the conventional cell, and stand for their equivalents, which together may span more dimensions than one path does. All but the lowest had a lighter search, and so are upper bounds.", "r2SCAN_barriers_by_extent_of_travel_eV": {"along [0 1 0]": 2.17, "within the (0 0 1) plane": 2.42, "in all three dimensions": 3.79}}, "path": {"about": "Structures and energies here are r²SCAN's as relaxed, before the final single points, and energies count from form A. A letter stands for all of a form's copies by symmetry, and a hop may be taken either way. Up to five of the lowest forms are listed, with those on the path. Other atoms than those named may lie well off their sites.", "forms": {"A": {"r2SCAN_energy_eV": 0.0, "is": "Pt between the sites. Nearest to the guest are 4 O at 2.00 to 2.10 Å and 1 In at 2.49 Å."}, "B": {"r2SCAN_energy_eV": 0.28, "is": "Pt between the sites. Nearest to the guest are 4 O at 1.99 to 2.11 Å."}, "C": {"r2SCAN_energy_eV": 0.31, "is": "Pt between the sites. Nearest to the guest are 4 O at 2.00 to 2.09 Å and 1 In at 2.48 Å."}, "D": {"r2SCAN_energy_eV": 0.55, "is": "Pt 0.6 Å from a site of Zn, with a displaced Zn atom 2.6 Å from it. Nearest to the guest are 4 O at 1.98 to 2.06 Å."}, "E": {"r2SCAN_energy_eV": 0.59, "is": "Pt between the sites. Nearest to the guest are 4 O at 1.99 to 2.09 Å."}, "F": {"r2SCAN_energy_eV": 1.65, "is": "Pt between the sites. Nearest to the guest are 4 O at 2.01 to 2.11 Å and 2 Ga at 2.46 Å."}, "G": {"r2SCAN_energy_eV": 1.98, "is": "Pt between the sites. Nearest to the guest are 4 O at 1.92 to 2.10 Å."}}, "hops": [{"hop": 1, "between": ["A", "F"], "largest_moves": "Pt by 1.3 Å", "r2SCAN_energies_along_it_eV": [0.0, 0.98, 1.98, 1.72, 1.65]}, {"hop": 2, "between": ["G", "A"], "largest_moves": "O by 1.4 Å and Pt by 1.1 Å", "r2SCAN_energies_along_it_eV": [1.98, 2.17, 1.56, 0.56, 0.0], "is_the_highest": true, "its_moments_or_occupations_change_on_the_way": true}, {"hop": 3, "between": ["C", "G"], "largest_moves": "O by 1.5 Å and Pt by 1.1 Å", "r2SCAN_energies_along_it_eV": [0.31, 0.68, 1.39, 1.81, 2.16, 1.98]}], "a_sequence_of_hops_that_repeats": [1, 1, 2, 3, 3, 2], "at_the_highest_saddle": "Nearest to the guest are 3 O at 1.91 to 2.07 Å and 1 O at 2.36 Å.", "in_HSE06": "Its value is from another path than this one, which comes close in r²SCAN."}, "r2SCAN_as_relaxed_by_sites_in_the_supercell_eV": {"84": 2.24, "252": 2.17, "84, for the larger cell's form and saddle": 2.24}, "structures": {"about": "The cells are the host's r²SCAN ones. The atoms are those within 4.5 Å of the guest, in Å from it, as r²SCAN relaxed them. The saddle needn't lie beside the lowest form.", "space_group": "P2/m (10)", "conventional_cell_ang": [[5.758, 0.0, 0.0], [0.0, 3.296, 0.0], [-2.003, 0.0, 8.598]], "supercell_ang": [[7.76, 9.887, -8.598], [7.76, -9.887, -8.598], [-9.513, 9.887, -8.598]], "lowest_form": ["Pt 0.00 0.00 0.00", "O -1.78 0.90 0.10", "O 1.69 -1.07 -0.01", "O 0.34 0.78 1.82", "O -0.40 -0.73 -1.93", "In 0.79 1.27 -1.99", "Zn 1.58 -0.93 2.03", "Ga -1.59 0.89 2.08", "In -2.48 -0.84 -1.19", "O -1.45 -2.48 -0.04", "In 0.57 -2.57 -1.18", "O 1.54 2.56 -0.30", "O -2.37 -0.83 2.18", "Zn 1.45 2.49 1.70", "O 0.42 -2.49 2.25", "Ga -1.43 -2.46 1.91", "O -0.58 2.76 -2.28", "In -2.40 2.55 -1.17", "O 2.78 0.86 -2.36", "In 3.48 -0.81 -1.14", "O -3.31 0.86 -2.28", "O -2.39 2.57 2.21", "O 2.48 -2.44 -2.28", "O 3.52 -0.80 2.16", "O 0.68 0.91 -4.12", "Zn -0.39 -0.77 -4.20", "O -1.34 0.86 4.04", "O -1.42 4.16 -0.01", "O 1.34 -0.76 4.12", "O -4.32 -0.82 -0.14", "In 0.52 4.25 -1.12", "O 1.52 -4.16 -0.14", "O 4.39 0.85 -0.01", "In 3.51 2.55 -1.11"], "highest_saddle": ["Pt 0.00 0.00 0.00", "O 0.55 1.14 -1.43", "O -1.13 -1.53 0.71", "O 2.04 0.11 0.36", "O -1.20 1.94 0.59", "Zn -1.17 -1.71 -1.42", "In -0.17 0.23 2.56", "Ga 2.23 0.33 -1.63", "Zn -1.13 2.20 -1.41", "O 0.96 -1.53 2.75", "O 0.95 1.97 2.70", "In -0.06 -3.12 1.71", "O 0.04 -3.13 -1.72", "In 2.83 -1.47 1.67", "O 1.85 -3.05 0.52", "O -2.23 0.24 2.86", "O 2.88 -1.43 -1.72", "O -3.04 -1.43 -1.60", "In 2.81 1.88 1.63", "In -3.04 -1.43 1.70", "O -0.84 -1.30 -3.49", "Ga 1.90 -3.05 -1.42", "In -0.10 3.52 1.60", "In -3.03 1.90 1.64", "O -3.04 1.92 -1.63", "O 1.84 3.47 0.48", "O -3.93 0.22 0.52", "Ga 0.04 0.31 -4.00", "O 3.04 2.00 -1.73", "O 1.86 0.25 -3.58", "O 0.01 3.73 -1.78", "Ga -3.93 0.25 -1.41", "O -0.91 1.88 -3.63", "Ga 1.86 3.50 -1.46"]}, "warnings_in_any_run_including_those_set_aside": {"cutoff_below_recommended": "The cutoff of 420 eV is below the recommended 500 eV.", "changed_orbitals": "An atom's p, d or f electrons moved to other orbitals or atoms between two SCF runs.", "lost_moment": "An atom or the cell lost its initial magnetic moment.", "changed_spin": "The magnetic moment of an atom or the cell changed by 0.1 Bohr magnetons between two SCF runs.", "neb_electronic_states": "The barrier may be based on energies from two different electronic states.", "neb_end_point": "The last end point is at least 1.649 eV higher than another geometry on the same side of the energy maximum, so the barrier from this end point is underestimated.", "barrier_in_doubt": "The path is highest at an end point, so it has no barrier, to the accuracy of force_tolerance."}, "run_times": ["a first look at one charge, with several r²SCAN relaxations side by side, in our DFT code (85 atoms): 348 s on 16 vCPUs (AMD EPYC).", "a stretch of the search, which is many r²SCAN relaxations and elastic bands, in our DFT code, 5 runs (85 to 253 atoms): 4,546 to 6,642 s each on 16 vCPUs (AMD EPYC).", "r²SCAN single point, in our DFT code, 2 runs (85 atoms): 21 to 28 s each on 16 vCPUs (AMD EPYC).", "r²SCAN single point, at the higher cutoff and on the finer mesh, in our DFT code, 6 runs (253 atoms): 354 to 416 s each on 16 vCPUs (AMD EPYC).", "relaxations in r²SCAN and then in HSE06, in our DFT code (85 atoms): 96 s on 16 vCPUs (AMD EPYC).", "elastic bands in r²SCAN and then in HSE06, with their ends' relaxations, in our DFT code, 5 runs (85 atoms): 430 to 845 s each on 16 vCPUs (AMD EPYC).", "HSE06 single point, in our DFT code (85 atoms): 66 s on 16 vCPUs (AMD EPYC).", "r²SCAN single points that test a closed shell against spin-polarised states, in our DFT code (253 atoms): 846 s on 16 vCPUs (AMD EPYC).", "r²SCAN and HSE06 single points that test a closed shell against spin-polarised states, in our DFT code, 2 runs (85 atoms): 186 to 323 s each on 16 vCPUs (AMD EPYC)."]}